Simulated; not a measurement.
{"material": "amorphous Al₄₂Si₃₃Sr₂₅ oxide", "family": "silicate glasses and oxynitrides", "design": {"base": "Al", "second": "Si", "second_percent": 33, "third": "Sr", "third_percent": 25, "fourth": null, "fourth_percent": 0, "nitrogen": 0}, "nominal_atomic_percent": {"Al": 16.54, "O": 60.63, "Si": 12.99, "Sr": 9.84}, "method": "One cell of this glass, which learned potentials quenched from the melt and DFT then relaxed. One cell's values scatter about the glass's. Springs kept the hot anions from pairing. So fast a quench leaves more disorder than a real glass has, and the composition may really crystallise or unmix. VASP then calculated the cells in r²SCAN+rVV10 at one k-point, without spin. A cell counts as relaxed if no force is over 0.15 eV/Å. A learned potential proposes how the ions follow a strain or a field, and directions in which it slides are pinned. That can leave one cell's modulus a fifth too high. The moduli are Voigt's averages, an upper bound. Neighbours are counted within 1.32 times the cation's usual distance to its three nearest anions, and their means are over the cations. The mean bond length averages each kind of bond's median. The formation energy is from the elements' crystals and molecules, whose runs had their own cutoff and k-meshes, with no correction. The electrons' responses are plain r²SCAN's. The spectrum is of independent electrons on a finer mesh, with the empty bands raised by HSE06's shift. Tauc's line is fitted where α is 30,000 to 200,000 per cm, and no gap is given where it ends well below the cells' lowest transitions. The index is at 633 nm, from ε∞ in a finite field, with that spectrum's dispersion.", "check_against_measurements": {"summary": "Against measurements on dense films and bulk glasses of oxides and oxynitrides, this method's mean error, and its root-mean-square error in a change, were: density 1% low and 5% (45 cases); Young's modulus 18% low and 21% (29 cases); index 1% high and 3% (34 cases); dielectric constant κ 3% low and 37% (76 cases); Tauc gap 13% low and 23% (31 cases, and 1 with no value). Over amorphous materials of all sorts, they were 1% high and 2% for 50 bond lengths, and 1% high and 13% for 53 coordination numbers. No formation energy or thermal conductivity was compared.", "properties": {"density": {"bar": "met", "least_change_taken_as_resolved": "12%"}, "Young's modulus": {"bar": "missed, with an error in a change of 21% (23% among films), against a bar of 11% and 64% for predicting no change", "least_change_taken_as_resolved": "26%"}, "refractive index": {"bar": "missed, with an error in a change of 4.1% among films, against a bar of 3.5% and 19% for predicting no change", "least_change_taken_as_resolved": "7%"}, "dielectric constant κ": {"bar": "missed, with an error in a change of 37% (45% among films), against a bar of 15% and 90% for predicting no change", "least_change_taken_as_resolved": "45%"}, "Tauc gap": {"bar": "missed, with an error in a change of 23%, against a bar of 9% and 39% for predicting no change", "least_change_taken_as_resolved": "26%"}, "mean bond length": {"bar": "missed, with an error in a change of 2.7% among films, against a bar of 2% and 22% for predicting no change", "least_change_taken_as_resolved": "4%"}, "mean coordination number": {"bar": "missed, with an error in a change of 13% (15% among films), against a bar of 10% and 69% for predicting no change", "least_change_taken_as_resolved": "17%"}}}, "atoms_in_the_cell": {"Al": 18, "O": 63, "Si": 13, "Sr": 10}, "density_g_per_cm3": 3.265, "youngs_modulus_gpa": 92.805, "mean_coordination": 4.854, "mean_bond_length_angstrom": 2.03, "formation_energy_ev_per_atom": -3.188, "static_dielectric_constant": 9.179, "refractive_index": 1.625, "tauc_gap_ev": 6.073, "bulk_modulus_gpa": 63.167, "shear_modulus_gpa": 36.97, "electronic_dielectric_constant": 2.601, "hse06_gap_between_levels_at_gamma_ev": 5.24, "failures": [], "structure_from_the_learned_potential": {"cubic_cell_side_angstrom": 11.22, "positions_angstrom": {"Al": [[8.077, 2.73, 9.984], [2.464, 10.25, 2.391], [0.488, 4.48, 7.956], [10.058, 8.838, 2.952], [1.4, 7.84, 3.322], [6.487, 10.885, 5.968], [7.357, 8.654, 1.986], [0.503, 10.882, 4.175], [11.216, 5.649, 2.436], [8.437, 4.401, 7.572], [9.205, 11.177, 9.147], [5.087, 10.346, 0.616], [11.143, 1.948, 9.436], [5.467, 10.475, 3.414], [7.903, 1.194, 3.639], [9.559, 10.469, 5.767], [0.736, 2.701, 3.756], [3.428, 7.734, 0.856]], "O": [[3.649, 1.702, 8.82], [1.697, 8.226, 5.106], [8.869, 9.424, 9.036], [7.643, 4.189, 9.151], [8.758, 0.629, 2.207], [10.035, 5.117, 7.609], [2.25, 11.202, 3.871], [6.495, 6.012, 3.058], [8.648, 5.483, 4.545], [7.86, 1.3, 8.956], [0.684, 1.866, 10.968], [0.619, 2.755, 8.096], [6.799, 9.743, 7.317], [8.443, 2.904, 3.581], [10.944, 0.244, 9.034], [9.107, 0.124, 10.927], [0.589, 8.219, 7.529], [5.124, 3.225, 1.931], [5.958, 8.874, 2.997], [4.977, 0.274, 10.552], [10.031, 10.104, 4.133], [1.843, 11.022, 0.917], [9.081, 0.242, 7.226], [2.693, 9.8, 7.199], [6.922, 5.12, 6.906], [6.226, 0.846, 3.384], [8.352, 7.885, 3.342], [3.423, 2.945, 6.225], [6.5, 4.952, 0.526], [9.781, 2.869, 10.032], [2.096, 7.087, 11.116], [8.512, 2.847, 6.797], [9.373, 5.025, 2.041], [3.191, 2.017, 0.32], [9.065, 9.333, 1.515], [3.798, 5.389, 5.218], [4.483, 6.406, 1.374], [6.422, 1.235, 6.801], [0.575, 5.07, 0.828], [2.198, 3.546, 4.162], [5.075, 10.364, 5.121], [10.81, 7.256, 3.227], [9.136, 8.857, 6.405], [7.666, 7.339, 7.998], [7.011, 7.363, 0.85], [8.006, 0.059, 5.049], [1.325, 2.254, 2.124], [4.251, 10.798, 2.131], [6.813, 7.205, 5.398], [1.415, 4.846, 6.449], [11.172, 1.34, 4.403], [10.842, 4.147, 3.698], [5.091, 7.212, 7.35], [7.488, 2.607, 0.422], [1.086, 5.248, 9.418], [2.891, 8.473, 2.409], [1.671, 6.122, 2.97], [10.723, 7.042, 10.64], [0.401, 10.408, 5.986], [6.889, 10.236, 0.966], [5.263, 2.967, 10.453], [0.663, 9.486, 2.786], [4.35, 8.909, 11.155]], "Si": [[6.526, 6.674, 6.954], [6.06, 3.361, 0.662], [4.214, 1.677, 10.296], [8.454, 10.81, 1.031], [7.965, 1.454, 7.295], [8.155, 8.886, 7.683], [7.587, 6.665, 4.078], [0.809, 6.09, 10.759], [1.397, 9.141, 6.495], [2.717, 4.288, 5.578], [9.174, 4.316, 3.499], [1.762, 1.396, 0.791], [6.075, 6.194, 1.479]], "Sr": [[4.066, 1.85, 3.783], [4.28, 7.664, 4.868], [4.6, 9.283, 8.582], [2.926, 4.471, 1.792], [10.819, 6.695, 5.908], [0.322, 9.136, 9.774], [8.52, 6.19, 10.417], [5.194, 3.377, 7.749], [2.008, 1.087, 7.071], [10.005, 2.574, 1.152]]}}, "structure_relaxed_by_dft": {"cubic_cell_side_angstrom": 11.163, "positions_angstrom": {"Al": [[8.018, 2.699, 9.917], [2.448, 10.204, 2.377], [0.48, 4.476, 7.888], [10.009, 8.8, 2.935], [1.403, 7.791, 3.313], [6.435, 10.814, 5.94], [7.334, 8.624, 1.952], [0.51, 10.833, 4.17], [11.154, 5.62, 2.414], [8.376, 4.367, 7.507], [9.182, 11.111, 9.086], [5.071, 10.298, 0.598], [11.095, 1.959, 9.357], [5.428, 10.413, 3.381], [7.883, 1.183, 3.629], [9.529, 10.409, 5.747], [0.721, 2.679, 3.762], [3.423, 7.682, 0.867]], "O": [[3.549, 1.737, 8.808], [1.694, 8.164, 5.094], [8.828, 9.362, 9.002], [7.558, 4.145, 9.074], [8.756, 0.651, 2.2], [9.965, 5.101, 7.571], [2.25, 0.007, 3.855], [6.48, 5.972, 3.047], [8.618, 5.481, 4.546], [7.802, 1.268, 8.904], [0.714, 1.911, 10.875], [0.611, 2.757, 8.005], [6.756, 9.673, 7.282], [8.369, 2.905, 3.58], [10.923, 0.247, 8.975], [9.1, 0.155, 10.859], [0.586, 8.142, 7.524], [5.12, 3.218, 1.964], [5.927, 8.818, 2.96], [4.939, 0.267, 10.47], [9.979, 10.076, 4.101], [1.799, 10.939, 0.886], [9.05, 0.23, 7.198], [2.682, 9.741, 7.192], [6.871, 5.07, 6.818], [6.215, 0.82, 3.345], [8.319, 7.872, 3.324], [3.39, 2.941, 6.193], [6.499, 4.911, 0.522], [9.723, 2.874, 9.945], [2.092, 7.04, 11.075], [8.482, 2.817, 6.736], [9.304, 5.03, 2.031], [3.187, 1.987, 0.391], [9.041, 9.298, 1.49], [3.805, 5.368, 5.179], [4.466, 6.345, 1.36], [6.359, 1.225, 6.763], [0.551, 5.012, 0.809], [2.19, 3.534, 4.114], [5.027, 10.301, 5.084], [10.761, 7.221, 3.21], [9.097, 8.791, 6.37], [7.619, 7.272, 7.965], [6.983, 7.331, 0.825], [7.964, 0.058, 5.047], [1.232, 2.199, 2.122], [4.223, 10.747, 2.101], [6.774, 7.201, 5.382], [1.387, 4.854, 6.376], [11.126, 1.34, 4.489], [10.781, 4.124, 3.667], [5.037, 7.139, 7.335], [7.454, 2.555, 0.421], [1.103, 5.222, 9.35], [2.895, 8.431, 2.412], [1.674, 6.085, 2.926], [10.672, 7.016, 10.593], [0.392, 10.318, 5.969], [6.87, 10.21, 0.949], [5.217, 2.961, 10.421], [0.682, 9.441, 2.792], [4.342, 8.849, 11.099]], "Si": [[6.474, 6.622, 6.916], [6.04, 3.329, 0.678], [4.168, 1.673, 10.262], [8.44, 10.783, 1.016], [7.913, 1.433, 7.241], [8.114, 8.82, 7.651], [7.552, 6.656, 4.066], [0.806, 6.048, 10.698], [1.393, 9.065, 6.489], [2.697, 4.287, 5.529], [9.114, 4.308, 3.488], [1.728, 1.378, 0.789], [6.061, 6.155, 1.468]], "Sr": [[4.12, 1.885, 3.86], [4.257, 7.645, 4.842], [4.572, 9.206, 8.567], [2.911, 4.415, 1.762], [10.724, 6.679, 5.875], [0.376, 9.102, 9.749], [8.478, 6.156, 10.335], [5.111, 3.425, 7.751], [1.974, 1.068, 7.012], [9.964, 2.615, 1.121]]}}, "run_times": ["melt and quench on the learned potential PET-MAD-S 1.6 (with VASP's single points, to correct its pressure), 6 runs (97 to 104 atoms): 6,345 to 15,349 s each on 4 vCPUs (AMD EPYC).", "r²SCAN+rVV10 relaxation in VASP, 6 runs (97 to 104 atoms): 353 to 984 s each on 16 vCPUs (AMD EPYC, Intel Xeon).", "r²SCAN response to a field in VASP, 4 runs (99 to 104 atoms): 650 to 1,963 s each on 16 vCPUs (AMD EPYC, Intel Xeon).", "r²SCAN+rVV10 force constants in VASP, 4 runs (99 to 104 atoms): 605 to 729 s each on 16 vCPUs (AMD EPYC, Intel Xeon).", "r²SCAN+rVV10 elastic constants in VASP, 6 runs (97 to 104 atoms): 835 to 1,084 s each on 16 vCPUs (AMD EPYC, Intel Xeon).", "HSE06 levels in VASP, 4 runs (99 to 104 atoms): 130 to 241 s each on 16 vCPUs (AMD EPYC, Intel Xeon).", "r²SCAN optical spectrum in VASP, 4 runs (99 to 104 atoms): 412 to 779 s each on 16 vCPUs (AMD EPYC, Intel Xeon)."]}